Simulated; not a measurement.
{"formula": "Ca3V2O8", "space_group": "C2/m", "property": "surface energy and band edges", "of": {"face": "(1 1 0)", "termination": "half a plane of Ca, with Ca at 0.83 Å and 3 O at 1.15 Å beneath it as cut"}, "method": {"name": "r²SCAN on a slab", "program": "dft"}, "notes": ["The cut leaves half of one plane on each side, and a face that ends in a whole plane can have very different values.", "The slab is bare and stoichiometric. A learned potential (PET-OMat) chose its cut and starting positions, from which r²SCAN relaxed it, with its middle held.", "The remaining notes are on the crystal's structure and ground state.", "In our tests on thirteen oxides of pentavalent V, the gap in r²SCAN was from 13% narrower than the measured one to 30% wider, and more often wider."], "caution": "Some of these results are doubtful; see the notes after them.", "values": {"surface_energy_J_per_m2": null, "ionisation_energy_eV": null, "electron_affinity_eV": null}, "structure": {"cell": {"a": 9.819, "b": 5.498, "c": 6.838, "beta": 114.37}, "sites": [["Ca", "2a", 0, 0, 0], ["Ca", "4i", 0.1763, 0, 0.5851], ["V", "4i", 0.3943, 0, 0.2079], ["O", "4i", 0.2577, 0, 0.3055], ["O", "4i", 0.3177, 0, 0.9387], ["O", "8j", -0.0013, 0.2407, 0.2947]], "relaxed_in": "r²SCAN", "starting_structure": "a calculated one from the Materials Project", "slab": {"atoms": 78, "thickness_A": 14.1, "surface_cell": {"a": 6.84, "b": 10.86, "gamma": 75.1}}}, "ground_state": {"method": "r²SCAN", "program": "dft", "energy_above_hull_meV_per_atom": 0, "magnetic_order": "none"}, "notes_on_the_results": {"notes": ["More than 3.5 Å below the face, neighbouring atoms move 0.5 Å against each other as the slab relaxes, so it may no longer be a piece of this crystal. So its figures are unreliable, and none is given as a value.", "The cut breaks 25.1 Ca–O (2.42 to 2.85 Å) bonds per nm², besides 5.6 Ca–O (3.21 Å) contacts, for the two new faces together."], "on_the_method": {"known_error": "None applies, since it gives no value."}}, "run_times": {"this_property": ["The learned potential PET-OMat, first guess at the structure, which DFT may not use (13 atoms): 13 s on 4 vCPUs (AMD EPYC).", "The learned potential PET-OMat, screening and relaxations of candidate slabs, 3 runs (at most 128 atoms): from 86 s (1 face) to 11 min (12 faces) on 16 vCPUs, summing to 18 min.", "r²SCAN relaxation in a fixed cell, 6 runs (cell with vacuum): from 31 s (26 atoms, 9 k-points, 5 steps) to 16 min (78 atoms, 6 k-points, 18 steps) on 16 vCPUs, summing to 23 min.", "r²SCAN single point, 7 runs: from 12 s (39 atoms, 16 k-points, cell with vacuum) to 75 s (78 atoms, 8 k-points, cell with vacuum) on 16 vCPUs, summing to 3.0 min.", "r²SCAN single point, 5 runs: from 5 s (13 atoms, 4×4×4 k-mesh) to 16 s (26 atoms, 16 k-points, cell with vacuum) on 4 vCPUs (AMD EPYC), summing to 45 s.", "r²SCAN single point with band energies, 2 runs (cell with vacuum): 27 s (39 atoms, 16 k-points, bands at 24 k-points) and 2.0 min (78 atoms, 8 k-points, bands at 18 k-points) on 16 vCPUs (AMD EPYC).", "r²SCAN single point with band energies, 2 runs (13 atoms, bands at 1 k-point): 4 s (30 k-points) and 4 s (45 k-points) on 4 vCPUs (AMD EPYC).", "HSE06 single point with band energies (13 atoms, 30 k-points, bands at 5 k-points): 49 s on 16 vCPUs (AMD EPYC).", "HSE06 single point, 2 runs (9 k-points, cell with vacuum): 2.1 min (26 atoms) and 38 min (52 atoms) on 16 vCPUs.", "Together these used 24 vCPU-hours.", "These runs were for 4 cuts of its faces together."]}}